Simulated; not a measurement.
{"formula": "KAg2Br3", "space_group": "Pmmn", "property": "orbital make-up of the electronic states", "method": {"name": "r²SCAN+rVV10, with Löwdin's projections of the states", "program": "our DFT code", "known_error": "In our tests on 61 crystals, our DFT code and VASP agreed within 0.05 eV on a centre and 1 point on a share nine times in ten, but another choice of orbitals often changes a share by 10 to 60% of itself, and typically moves a centre by 0.1 eV, or by 0.3 for an early metal's d and 0.7 for a metal's p."}, "notes": ["Our DFT code projects the states on free atoms' orbitals, made orthogonal by Löwdin's method, and our own script averages over energy, so counts and shares are approximate.", "A shell's centre is the mean energy of the middle 80% of its filled states, over all its element's atoms, and its marks are the means around their 10% and 90% points. Its count includes its share of the bonds, so a formally empty shell has one too.", "Energies are from the valence-band top, and states are counted down to −12 eV, or −17 for K 3p and Br 4p. A shell may have gaps between its marks, so its centre is a mean and needn't be a level. Weight in a distant band can pull a mark far out, and the centre too.", "The shares of the highest filled and the lowest empty state are means over any states that are degenerate with them. Those within 0.3 eV can differ, since a flatter band nearby can outweigh that state.", "These states are calculated without spin–orbit coupling, which would split Br 4p.", "The remaining notes are on the crystal's structure and ground state.", "r²SCAN+rVV10 puts Cu's and Ag's filled d levels too high, so such a compound's gap is typically 1 to 2 eV too narrow, and can close."], "caution": "Some of these results are doubtful; see the notes after them.", "values": {"filled_shells": {"K 3p": {"electrons_per_atom": 6.0, "centre_eV": -13.05, "lower_mark_eV": -13.1, "upper_mark_eV": -13.0}, "Ag 4d": {"electrons_per_atom": 9.9, "centre_eV": -2.41, "lower_mark_eV": -3.7, "upper_mark_eV": -1.0}, "Br 4p": {"electrons_per_atom": 5.6, "centre_eV": -2.61, "lower_mark_eV": -4.1, "upper_mark_eV": -0.7}}, "shares_within_0.3_eV_of_the_valence_band_top_percent": {"Br 4p": 57, "Ag 4d": 41, "the rest": 2}, "shares_within_0.3_eV_of_the_conduction_band_bottom_percent": {"Br 4p": 8, "Ag 4d": 2, "the rest": 90}, "shares_of_the_highest_filled_state_percent": {"Br 4p": 59, "Ag 4d": 40, "the rest": 1}, "shares_of_the_lowest_empty_state_percent": {"Br 4p": 5, "Ag 4d": 2, "the rest": 93}}, "structure": {"origin_choice": 2, "cell": {"a": 6.058, "b": 12.872, "c": 4.313}, "sites": [["K", "2a", 0.25, 0.25, 0.241], ["Ag", "4e", 0.25, 0.5726, 0.2325], ["Br", "2b", 0.25, 0.75, 0.5475], ["Br", "4e", 0.25, 0.0606, 0.7592]], "relaxed_in": "r²SCAN+rVV10", "starting_structure": "a calculated one from the Alexandria database"}, "ground_state": {"method": "r²SCAN+rVV10", "program": "our DFT code", "energy_above_hull_meV_per_atom": 33, "magnetic_order": "none"}, "notes_on_the_results": {"notes": ["The highest energy at which K 3p holds most of the states is −12.93 eV, and the next band begins 8.40 eV above that.", "The rest of the states lies in shells that aren't named, such as most elements' outer s, or in no orbital, as between the atoms. At the conduction-band bottom it is so large that the named shells are a poor description. Most metals' empty p shells aren't projected on, so their neighbours' counts and shares take in part of that weight."]}, "run_times": {"this_property": ["Our DFT code, r²SCAN+rVV10 single point with density of states (12 atoms, 72 k-points, 585-point k-mesh for the density of states): 35 s on 16 vCPUs (Intel Xeon)."]}}